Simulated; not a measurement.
{"formula": "SrAlSiN3", "space_group": "P2_1", "property": "electric field gradients and quadrupole couplings", "method": {"name": "r²SCAN", "program": "dft", "known_error": "In our tests on 74 crystals, 83 quadrupole couplings of various elements lay typically 10% from the measured ones, and within 25% four times in five, though small ones can be far off."}, "notes": ["The gradients are for atoms at rest. Vzz is the tensor's principal value of largest size. A coupling is the size of eQVzz/h, for the isotope's tabulated quadrupole moment Q (Stone, IAEA, INDC(NDS)-0833, 2021). A site's number counts its element's sites in the structure's order.", "The remaining notes are on the crystal's structure and ground state.", "The gap in r²SCAN is typically 20 to 30% too narrow, by our tests."], "caution": "Some of these results are doubtful; see the notes after them.", "structure": {"cell": {"a": 5.692, "b": 5.16, "c": 5.725, "beta": 119.35}, "sites": [["Sr", "2a", 0.1835, 0, 0.1891], ["Al", "2a", 0.4737, 0.982, 0.8266], ["Si", "2a", 0.1708, 0.4875, 0.5277], ["N", "2a", 0.1386, 0.1572, 0.6033], ["N", "2a", 0.2831, 0.5005, 0.2996], ["N", "2a", 0.3825, 0.6331, 0.8354]], "relaxed_in": "r²SCAN", "starting_structure": "a calculated one from the Materials Project"}, "values": {"sites": {"Sr": {"Vzz_1e21_V_per_m2": -3.68, "asymmetry": 0.44, "isotope": "87Sr", "quadrupole_coupling_size_MHz": 27.2, "highest_NQR_line_MHz": 4.45}, "Al": {"Vzz_1e21_V_per_m2": 1.28, "asymmetry": 0.65, "Vzz_axis": "at 84° to its shortest bond (to N)", "isotope": "27Al", "quadrupole_coupling_size_MHz": 4.55, "highest_NQR_line_MHz": 1.28}, "Si": {"Vzz_1e21_V_per_m2": -2.41, "asymmetry": 0.18}, "N1": {"Vzz_1e21_V_per_m2": -2.57, "asymmetry": 0.82, "isotope": "14N", "quadrupole_coupling_size_MHz": 1.27, "highest_NQR_line_MHz": 1.21}, "N2": {"Vzz_1e21_V_per_m2": -1.75, "asymmetry": 0.9, "isotope": "14N", "quadrupole_coupling_size_MHz": 0.864, "highest_NQR_line_MHz": 0.842}, "N3": {"Vzz_1e21_V_per_m2": 1.71, "asymmetry": 0.48, "isotope": "14N", "quadrupole_coupling_size_MHz": 0.844, "highest_NQR_line_MHz": 0.735}}}, "ground_state": {"method": "r²SCAN", "program": "dft", "energy_above_hull_meV_per_atom": 6, "magnetic_order": "none"}, "notes_on_the_results": {"notes": ["By Löwdin's projections, Al's p orbital along the axis of Vzz holds 0.45 electrons, and the two across it 0.48 each on average. These counts move charge from anions to cations, so they compare only between sites with like neighbours, and to about 0.03 electron. In our tests an imbalance of under 0.2 electron followed the gradient poorly.", "Where the asymmetry is near 1, Vzz's sign and axis say little."]}, "run_times": {"this_property": ["r²SCAN single point with electric field gradients (12 atoms, 256 k-points): 16 s on 4 vCPUs (AMD EPYC).", "r²SCAN single point (12 atoms, 256 k-points): 22 s on 4 vCPUs (AMD EPYC).", "Together these used 2.5 vCPU-minutes."]}}